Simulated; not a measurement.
{"property": "formation energy and charge levels of a defect in a 2D semiconductor or insulator", "host": "monolayer MoSe₂ (2H)", "formula": "MoSe2", "defect": "the atoms of SH on a site of Se", "symbol": "SH_Se", "series": ["Groups on a site of Se, in monolayer MoSe₂, with what is put in changing", "Monolayers with SH on the site of an anion, with the host changing"], "method": "Plane-wave PAW DFT in our DFT code, on a free-standing monolayer that repeats only in its plane, with no symmetry and no vibrations. r²SCAN+rVV10 made 97 rough relaxations in a cell of 48 sites at one k-point, from different sites, remade bonds, random moves and net spins, and from the lowest neutral shapes among 120 relaxations in the learned potential PET-MAD and in another. r²SCAN+rVV10 relaxed the lowest few at each charge in the main cell of 108 sites at Γ, and HSE06, which has no dispersion here, relaxed the lowest few of those, and each charge's shape at the next. r²SCAN+rVV10 also tried HSE06's lowest. rev-vdW-DF2 relaxed only r²SCAN+rVV10's lowest, or failing that HSE06's. Each of these three functionals has its own lattice, which is held. Forces were brought under 0.025 eV/Å. The charges from −2 to +2 were tried. The screened hybrid is a single point on HSE06's structure. It is r²SCAN with a share of exact exchange that follows the sheet's calculated screening, from 6% at short range to 100% at long range. Spin–orbit coupling is only in the values that name it, which are single points with any moment along the normal. Each listed charge's lowest state in the main cell was tested by our DFT code's search for lower electronic states. A charged cell is corrected to a lone defect by our own form of the dielectric-slab correction (after Komsa and others, Phys. Rev. X 4, 031044), with r²SCAN+rVV10's static polarisabilities and the far atoms' potentials.", "lab_check_and_known_error": "This kind missed its lab check for levels, sites and ionisation energies, and passed it for the type of doping. The levels were measured by tunnelling in Mo and W dichalcogenides on substrates, while these sheets are free, and are themselves uncertain by 0.1 to 0.35 eV. With spin–orbit shifts added, HSE06's one-electron levels missed 21 measured depths by 0.30 eV on average (14% of the gap, against a mark of 10%), mostly by being shallower, and ordered 87% of clearly different pairs rightly. Its charge transition levels missed 12 by 0.29 eV (15%), the screened hybrid's by 0.27 (14%), and both ordered only 55% rightly. HSE06 had the measured type of doping in 24 of 26 cases, and the site, shape or spin in 10 of 14, some of them measured on thicker crystals, and two hosts' ionisation energies missed by 3% on average. Before doubtful measurements were set aside those were 25 of 29, 10 of 15 and, for three hosts, 6%. No formation energy was checked against a measurement. In r²SCAN+rVV10, and mostly in Mo and W dichalcogenides, a cell about twice as large moved formation energies and levels by 0.02 eV on average (under 1% of the mean energy or gap), though a shallow carrier's can move by 0.2. In that functional VASP repeated 49 formation energies to 0.02 eV on average (0.7% of their mean size), and 99 levels to under 0.01 eV (0.3% of the gap). In 59 cases from across this kind, a search with three times the starts found an HSE06 state that was over 0.1 eV lower (4% of a typical gap) at 10 of 195 charges, by up to 0.85 eV, though at none in a Mo or W dichalcogenide.", "definitions": "A defect counts as named while its guests stay near their sites and no other atom leaves its own by most of a bond. Other defects of the same atoms, such as swaps, weren't searched in full. Charge transition levels are thermodynamic, between the lowest shapes and spins found at each charge, and include the weakly screened energy of charging a sheet in vacuum. Of the band gaps, only the screened hybrid's and G₀W₀'s have that energy too, so a level just beyond another method's edge (a negative depth) can be inside a free sheet's gap. The screened hybrid's depths can be a few tenths of an eV too large, as its gap is mostly wider than G₀W₀'s and lacks spin–orbit coupling. A substrate or a dielectric would narrow the gap, and make donors and acceptors shallower. A carrier spreads over the cell if its mean weight on the outer half of the atoms is over 60% of that on all. A charge that is only such a carrier isn't counted, and a method that doesn't hold a charge has no value for its levels. A defect that is positive at mid-gap acts as a donor, and one that is negative as an acceptor, while a neutral one may still be a deep trap. There two charges are given where a level lies within 0.1 eV, and a neutral defect's spread carrier counts as given up. The screening length is 2π times the in-plane polarisability. One-electron levels are Kohn–Sham eigenvalues above that method's valence band, aligned by the far atoms with no charge correction. They're among the ten bands on either side of the last filled one, less those that spread over the cell. Without spin or spin–orbit coupling each holds two electrons. HSE06's solid reservoirs have r²SCAN+rVV10's cells, which are scaled to its own minimum unless they hold layers, chains or molecules. In a limit that is rich in one of the host's elements, the monolayer sets the other's, and no further compound is considered. A method in which the monolayer is unstable against its elements has no such limits. Heights count from the bent sheet, and nearest atoms are in Å from the defect's middle, with z along the normal. Moments are Hirshfeld's. A small v is a vacancy.", "notes": ["SH_Se(-1) has another spin within 0.05 eV in HSE06, so its spin is undecided.", "At the charge +2, r²SCAN+rVV10 didn't hold a further hole at the defect.", "In HSE06 the level to the charge -2 lies well inside the conduction band, and isn't listed.", "In the screened hybrid the charge -1 is stable over less than 0.15 eV, which is within the method's error."], "host_values": {"lattice_constants_Å": {"HSE06": [3.281], "r²SCAN+rVV10": [3.304], "rev-vdW-DF2": [3.304]}, "bonds_in_HSE06_Å": {"Mo–Se": [2.51]}, "band_gap_eV": {"HSE06": 1.98, "screened hybrid": 2.44, "r²SCAN+rVV10": 1.57, "rev-vdW-DF2": 1.49, "r²SCAN+rVV10 with spin–orbit coupling": 1.46, "G₀W₀ from r²SCAN, on HSE06's structure": 2.18}, "valence_band_from_the_vacuum_eV": {"HSE06": -5.72, "screened hybrid": -5.99, "r²SCAN+rVV10": -5.58, "rev-vdW-DF2": -5.53, "r²SCAN+rVV10 with spin–orbit coupling": -5.48}, "static_screening_length_in_r²SCAN+rVV10_Å": 49.5, "carriers_trapped_by_the_perfect_sheet": {"about": "In the same cells and methods, the sheet with no defect was searched for a pair of holes or of electrons that traps itself, from joined atoms and broken bonds, and in HSE06 for a single carrier, from a few distortions. A positive depth means that they are lower trapped than in the band, and a negative one that the state is metastable. No barrier to trapping was calculated, and none of this was checked against a measurement.", "states": [{"carriers": "an electron", "structure_in_HSE06": "No bond is made or broken. The largest moment is 0.53 μB, on Mo.", "transition": "(0/-1)", "below_the_conduction_band_eV": {"HSE06": -0.29, "screened hybrid": -0.07}}]}, "formation_energy_eV_per_formula_unit": {"HSE06": -2.31, "r²SCAN+rVV10": -2.05, "rev-vdW-DF2": -1.85}}, "formation_energy_when_neutral_eV": {"from α-S, H₂ gas and solid Se (P3_121)": {"HSE06": 1.04, "r²SCAN+rVV10": 0.94, "rev-vdW-DF2": 0.9}, "on the two limits": "They are lower bounds, since a guest's own compounds with the host's elements may form first, which can raise them by several eV.", "Mo-rich, with S from α-S and H from H₂ gas": {"HSE06": -0.12, "r²SCAN+rVV10": -0.08, "rev-vdW-DF2": -0.02}, "Se-rich, with S from α-S and H from H₂ gas": {"HSE06": 1.04, "r²SCAN+rVV10": 0.94, "rev-vdW-DF2": 0.9}}, "charge_with_the_Fermi_level_at_mid_gap": {"HSE06": "+1", "screened hybrid": "+1", "r²SCAN+rVV10": "+1", "rev-vdW-DF2": "+1"}, "charges_stable_within_the_gap": {"HSE06": [1, 0], "screened hybrid": [1, 0, -1]}, "charge_transition_levels": [{"transition": "(+1/0)", "from_the_vacuum_eV": {"HSE06": -4.53, "screened hybrid": -4.51, "r²SCAN+rVV10": -4.55, "rev-vdW-DF2": -4.54, "r²SCAN+rVV10 with spin–orbit coupling": -4.54}, "above_the_valence_band_eV": {"HSE06": 1.19, "screened hybrid": 1.47, "r²SCAN+rVV10": 1.03, "rev-vdW-DF2": 0.99, "r²SCAN+rVV10 with spin–orbit coupling": 0.94}, "below_the_conduction_band_eV": {"HSE06": 0.78, "screened hybrid": 0.96, "r²SCAN+rVV10": 0.54, "rev-vdW-DF2": 0.5, "r²SCAN+rVV10 with spin–orbit coupling": 0.53}}, {"transition": "(0/-1)", "from_the_vacuum_eV": {"HSE06": -3.7, "screened hybrid": -3.69, "r²SCAN+rVV10": -3.77, "rev-vdW-DF2": -3.79, "r²SCAN+rVV10 with spin–orbit coupling": -3.77}, "above_the_valence_band_eV": {"HSE06": 2.02, "screened hybrid": 2.3, "r²SCAN+rVV10": 1.81, "rev-vdW-DF2": 1.74, "r²SCAN+rVV10 with spin–orbit coupling": 1.71}, "below_the_conduction_band_eV": {"HSE06": -0.05, "screened hybrid": 0.14, "r²SCAN+rVV10": -0.24, "rev-vdW-DF2": -0.25, "r²SCAN+rVV10 with spin–orbit coupling": -0.25}}], "agreement_of_the_methods": "HSE06, r²SCAN+rVV10 and rev-vdW-DF2 agree on the sign of the formation energy from the elements, and span 0.14 eV, or 13% of the largest. HSE06, screened hybrid, r²SCAN+rVV10 and rev-vdW-DF2 agree on its charge at mid-gap. From the vacuum, the 4 functionals' (+1/0) levels span 0.04 eV, or 2% of HSE06's gap. From the vacuum, the 4 functionals' (0/-1) levels span 0.10 eV, or 5% of HSE06's gap.", "states": [{"charge": 1, "method": "HSE06", "net_spin_μB": 0, "structure": "One S lies 0.15 Å inwards from a site of Se, with 3 Mo at 2.39 and 2.42 (×2) Å. One H lies in the sheet's middle plane, in a hollow, with 3 Mo at 1.89 Å.", "Bader_charges_e": ["S -0.68", "H -0.33"], "one_electron_levels_in_the_gap_eV": {"HSE06": [], "r²SCAN+rVV10 with spin–orbit coupling": ["1.35 (×4): empty"]}, "charge_correction_eV": 0.71, "nearest_atoms": ["S -0.84 0.49 1.47", "H 0.84 -0.49 -0.06", "Mo 2.48 -1.43 -0.02", "Mo -0.81 -1.41 -0.03", "Mo 0.81 1.41 -0.03", "Mo -2.44 1.41 -0.04", "Se 0.83 -2.41 -1.69", "Se 2.51 0.49 -1.69", "Se -0.84 0.48 -1.74", "Se 0.82 -2.39 1.65", "Se 2.48 0.48 1.65", "Se -4.07 0.47 1.63", "Se -2.45 3.29 1.63", "Se 0.82 3.28 1.64", "Se -2.43 -2.35 1.64", "Mo 0.83 -4.28 -0.01", "Mo 4.12 1.42 -0.01"]}, {"charge": 0, "method": "HSE06", "net_spin_μB": 1, "structure": "One S lies 0.14 Å inwards and 0.11 Å sideways from a site of Se, with 3 Mo at 2.38 and 2.41 (×2) Å. One H lies in the sheet's middle plane, bridging two atoms, with 3 Mo at 1.84 (×2) and 2.21 Å.", "largest_moments_μB": ["Mo 0.78", "Mo 0.09", "Mo 0.09"], "Bader_charges_e": ["S -0.67", "H -0.27"], "one_electron_levels_in_the_gap_eV": {"HSE06": ["0.77: up, filled, 61% on Mo, 31% on Se, 7% on H"], "r²SCAN+rVV10 with spin–orbit coupling": ["0.99: filled"]}, "nearest_atoms": ["S -0.81 0.47 1.48", "H 0.81 -0.47 -0.06", "Mo -0.78 -1.40 -0.03", "Mo 0.82 1.37 -0.03", "Mo 2.72 -1.57 -0.02", "Mo -2.40 1.38 -0.04", "Se -0.80 0.46 -1.75", "Se 0.93 -2.41 -1.66", "Se 2.55 0.40 -1.66", "Se 2.53 0.40 1.62", "Se 0.92 -2.39 1.62", "Se -2.38 3.26 1.63", "Se -4.01 0.43 1.63", "Se 0.89 3.23 1.64", "Se -2.35 -2.39 1.64", "Mo 0.93 -4.31 -0.01", "Mo 4.20 1.35 -0.01"], "next_states_found": [{"higher_by_eV": {"HSE06": 0.03}, "net_spin_μB": 1, "structure": "One S lies 0.18 Å inwards from a site of Se, with 3 Mo at 2.39 and 2.44 (×2) Å. One H lies in the sheet's middle plane, bridging two atoms, with 3 Mo at 1.83 (×2) and 2.22 Å."}]}, {"charge": -1, "method": "HSE06", "net_spin_μB": 2, "structure": "One S lies 0.21 Å inwards from a site of Se, with 3 Mo at 2.40 and 2.44 (×2) Å. One H lies in the sheet's middle plane, with 3 Mo at 1.72 and 2.20 (×2) Å.", "largest_moments_μB": ["Mo 0.77", "Mo 0.77", "Mo 0.31", "Mo 0.12", "Mo -0.07", "Mo -0.06"], "Bader_charges_e": ["S -0.74", "H -0.20"], "one_electron_levels_in_the_gap_eV": {"HSE06": ["0.94: up, filled, 62% on Mo, 28% on Se, 9% on H", "1.02: up, filled, 65% on Mo, 26% on Se, 5% on H"], "r²SCAN+rVV10 with spin–orbit coupling": ["1.07: filled", "1.26: filled"]}, "charge_correction_eV": 0.73, "nearest_atoms": ["S -0.92 0.53 1.42", "H 0.92 -0.53 -0.03", "Mo 2.41 -1.39 -0.02", "Mo -1.09 -1.42 -0.03", "Mo 0.68 1.65 -0.03", "Mo -2.57 1.48 -0.03", "Se 2.35 0.57 -1.66", "Se 0.68 -2.32 -1.66", "Se 2.32 0.57 1.63", "Se 0.67 -2.30 1.62", "Se -0.92 0.53 -1.69", "Se -2.57 3.37 1.63", "Se -4.20 0.54 1.63", "Se -2.64 -2.31 1.68", "Se 0.68 3.44 1.68", "Mo 3.98 1.52 -0.01", "Mo 0.68 -4.21 -0.01"], "next_states_found": [{"higher_by_eV": {"HSE06": 0.01}, "net_spin_μB": 0, "structure": "One S lies 0.20 Å inwards from a site of Se, with 3 Mo at 2.39 and 2.43 (×2) Å. One H lies in the sheet's middle plane, leaning from its nearest atom, with 1 Mo at 1.65 Å. Its moments are opposed (a broken-symmetry state), so this isn't a true gap between multiplets."}, {"higher_by_eV": {"HSE06": 0.14}, "net_spin_μB": 0, "structure": "One S lies 0.17 Å inwards from a site of Se, with 3 Mo at 2.39 Å. One H lies 1.14 Å beyond the sheet's outer plane of atoms, leaning from its nearest atom, with 1 Se at 1.56 Å."}]}], "lowest_neutral_shapes_of_the_search": [{"method": "r²SCAN+rVV10, roughly, in the small cell", "above_the_lowest_eV": 0.0, "net_spin_μB": 1, "structure": "One S lies 0.14 Å inwards and 0.09 Å sideways from a site of Se, with 3 Mo at 2.39 and 2.42 (×2) Å. One H lies in the sheet's middle plane, bridging two atoms, with 3 Mo at 1.85, 1.87 and 2.15 Å."}, {"method": "r²SCAN+rVV10, roughly, in the small cell", "above_the_lowest_eV": 0.31, "net_spin_μB": 1, "structure": "One S lies 0.12 Å sideways from a site of Se, with 1 H at 1.40 Å and 3 Mo at 2.43 (×2) and 2.66 Å. One H lies 1.01 Å outwards and 1.03 Å sideways from a site of Se, with 1 S at 1.40 Å."}, {"method": "r²SCAN+rVV10, roughly, in the small cell", "above_the_lowest_eV": 0.38, "net_spin_μB": 1, "structure": "One S lies 0.36 Å inwards and 0.06 Å sideways from a site of Se, with 1 H at 1.36 Å and 3 Mo at 2.40 Å. One H lies 1.00 Å outwards from a site of Se, with 1 S at 1.36 Å."}, {"method": "r²SCAN+rVV10, roughly, in the small cell", "above_the_lowest_eV": 0.41, "net_spin_μB": 1, "structure": "One S lies 0.17 Å inwards from a site of Se, with 3 Mo at 2.40 Å. One H lies 1.13 Å beyond the sheet's outer plane of atoms, leaning from its nearest atom, with 1 Se at 1.53 Å."}], "run_times": ["r²SCAN+rVV10 single point in our DFT code (48 atoms): 16 s on 4 vCPUs (AMD EPYC).", "r²SCAN+rVV10 rough relaxations of the search, up to eight in turn, in our DFT code, 20 runs (49 atoms): 34 to 1,838 s each on 4 vCPUs (AMD EPYC, Intel Xeon).", "relaxations with a learned potential, and not DFT (49 atoms): 7 s on one shared H100.", "relaxations with the learned potential PET-MAD, and not DFT (49 atoms): 129 s on 16 vCPUs (AMD EPYC).", "r²SCAN+rVV10 single point in our DFT code, 6 runs (108 to 109 atoms): 47 to 289 s each on 16 vCPUs (AMD EPYC, Intel Xeon).", "r²SCAN+rVV10 relaxation in our DFT code, 17 runs (109 atoms): 78 to 1,590 s each on 16 vCPUs (AMD EPYC, Intel Xeon, Intel Xeon 6975P-C).", "HSE06 single point in our DFT code (108 atoms): 20 s on one H200.", "HSE06 relaxation in our DFT code, 10 runs (109 atoms): 16 to 43 s each on one H200.", "HSE06 relaxation in our DFT code, 2 runs (109 atoms): 3,204 to 6,199 s each on 16 vCPUs (AMD EPYC, Intel Xeon).", "HSE06 search for a lower electronic state in our DFT code, 3 runs (109 atoms): 64 to 65 s each on one H200.", "r²SCAN+rVV10 search for a lower electronic state in our DFT code, 5 runs (109 atoms): 443 to 1,920 s each on 16 vCPUs (AMD EPYC, Intel Xeon).", "screened hybrid single point in our DFT code (108 atoms): 43 s on one H200.", "screened hybrid single point with a search for a lower electronic state in our DFT code, 3 runs (109 atoms): 59 to 136 s each on one H200.", "rev-vdW-DF2 single point in our DFT code (108 atoms): 37 s on 16 vCPUs (AMD EPYC).", "rev-vdW-DF2 relaxation with a search for a lower electronic state in our DFT code, 4 runs (109 atoms): 123 to 900 s each on 16 vCPUs (AMD EPYC).", "r²SCAN+rVV10 spin–orbit single point in our DFT code (108 atoms): 20 s on one H200.", "r²SCAN+rVV10 spin–orbit single point with a search for a lower electronic state in our DFT code, 3 runs (109 atoms): 25 to 55 s each on one H200.", "HSE06 search for a lower electronic state in our DFT code, 3 runs (109 atoms): 2,258 to 2,833 s each on 32 vCPUs (AMD EPYC 9755, Intel Xeon).", "screened hybrid single point with a search for a lower electronic state in our DFT code (109 atoms): 170 s on one H100.", "r²SCAN+rVV10 spin–orbit single point with a search for a lower electronic state in our DFT code (109 atoms): 65 s on one H100."]}